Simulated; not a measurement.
{"formula": "ScCoCuAl", "space_group": "F-43m", "property": "magnetocrystalline anisotropy and orbital moments", "method": {"name": "r²SCAN with spin–orbit coupling, in the projected form, by second variation, summed by tetrahedra", "program": "dft", "known_error": "On 20 ferromagnetic metals in our tests, given their measured structures and orders, it had the measured easy direction for 16 and the anisotropy constant within a factor of two for 10, but another order can reverse its sign. r²SCAN has no unique form for spins that can tilt. On 60 random magnets with small cells, in the DFT code but with smearing, older PAW data and coarser k-meshes, the spin–orbit part in its multicollinear form, which we trust less, differed from the projected form's by a median of 21%, and had the other sign for 6. In the projected form, second variation came within 10% of self-consistent runs for 56 of the 58 of those that had both."}, "notes": ["The anisotropy is for 0 K, and includes the dipolar energy. We haven't tested the orbital moments against measurements.", "The remaining notes are on the crystal's structure and ground state.", "r²SCAN puts the magnetic metals Cr, Fe and Co too low in energy beside many of their compounds, so one that has been made can seem unstable, most of all where that element is among its competing phases.", "r²SCAN can give a metal moments that are too large, or that the real one lacks, and can choose the wrong order."], "values": {"anisotropy_constant_MJ_per_m3": -0.084, "anisotropy_energy_meV_per_magnetic_atom": -0.03, "easy_plane_at_right_angles_to": "c", "direction_is_clear_of_the_k_point_error": true, "orbital_moments_μB": {"spins along c": {"Co": 0.058, "Cu": 0.003}, "spins along a": {"Co": 0.059, "Cu": 0.0}}}, "structure": {"cell": {"a": 6.119}, "sites": [["Sc", "4a", 0, 0, 0], ["Co", "4c", 0.25, 0.25, 0.25], ["Cu", "4d", 0.75, 0.75, 0.75], ["Al", "4b", 0.5, 0.5, 0.5]], "relaxed_in": "r²SCAN", "starting_structure": "a calculated one from the Open Quantum Materials Database"}, "ground_state": {"method": "r²SCAN", "program": "dft", "energy_above_hull_meV_per_atom": 29, "magnetic_order": "antiferromagnetic"}, "notes_on_the_results": {"notes": ["In the calculated order, spins are opposed in 2/3 of the Co–Co pairs at 4.33 Å and in none at 6.12 Å. The real crystal's pattern can be another.", "Spin–orbit coupling is added to the collinear state by second variation. In r²SCAN the spin moments within atomic spheres are Co ±1.57 μB.", "The spins lie in the plane at right angles to c. Along c they cost 0.0302 meV per magnetic atom more, so K = −0.084 MJ/m³, to within about 0.009 from the k-points and how they are summed. The order has less symmetry than the crystal, and this is for the domain whose spins are reversed by the shortest step along [011] and kept by that along [110].", "In meV per magnetic atom, the energy along a less that along c is made of −0.0258 from spin–orbit coupling in second variation with smearing, +0.0014 from removing the smearing and −0.0058 from the dipolar fields between the atoms (without a sample's shape). Half the change in each element's spin–orbit energy is Sc +0.0075, Co −0.0195, Cu −0.0119, Al −0.0016. That splits what two elements cause together equally between them, and would add up to the first part if second order were exact.", "Orbital moments are means over a site's atoms, projected on orthogonalised (Löwdin) atomic orbitals, in second variation, and positive where parallel to the atom's spin.", "The dipolar part is summed over the spin density of the run without spin–orbit coupling. It leaves out each atom's field on itself, taking an atom to be all the points that lie nearest to it.", "In its projected form, r²SCAN sees the spin density only along the direction that is being tested, so a tilt of the spins away from that direction has no exchange field.", "The finest k-mesh has 3,456 points. The directions' energies are summed on it by tetrahedra, which have no smearing but converge more slowly with the k-mesh. The density, the spin and orbital moments and the elements' shares have a Gaussian smearing of 0.1 eV. The PAW data and the cutoff, of 561 eV, are the defaults of the DFT code."]}, "run_times": {"this_property": ["r²SCAN single point (8 atoms, 432 k-points, spin-polarised): 61 s on 4 vCPUs (Intel Xeon).", "NumPy and SciPy, dipolar sum over the spin density: 7 s on 4 vCPUs (Intel Xeon).", "r²SCAN single point with force-theorem magnetic anisotropy, continued from the converged state (8 atoms, 432 k-points, 3,456-point k-mesh for the non-self-consistent bands, spin-polarised): 8.2 min on 4 vCPUs (Intel Xeon).", "Together these used 37 vCPU-minutes."]}}